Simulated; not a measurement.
{"formula": "Ba2Si3O8", "space_group": "P2_1", "property": "vacancy", "of": {"defect": "Si vacancy", "site": ["Si", "2a", 0.1506, 0.9311, 0.8884], "charge": 0}, "method": {"name": "r²SCAN supercell, relaxed in a fixed cell", "program": "dft", "known_error": "In 25 pure metals the vacancy's energy was 0.3 eV from the measured one on average and up to 1.1 eV off, and five vacancies other than O's in compounds with a gap were 0.2 to 1.1 eV too low; no alloy or metallic compound was checked, and of magnetic compounds only two oxides, whose O vacancies were 0.3 and 0.9 eV too high."}, "notes": ["Those differ slightly, which adds to the error of any difference between the runs, and can by itself fail a check.", "It is in a supercell of 104 atoms that repeats every 9.4 Å.", "In the compound the chemical potential of Si is at most its element's, and wherever it is lower, the vacancy costs less by as much.", "Only the neutral defect was calculated, though in a crystal with a gap a charged one may cost less.", "An element's sites are numbered in the order in which the structure lists them.", "The remaining notes are on the crystal's structure and ground state.", "The gap in r²SCAN is typically 20 to 30% too narrow, by our tests."], "caution": "Some of these results are doubtful; see the notes after them.", "values": {"formation_energy_with_its_atom_put_in_its_element_eV": 11.8, "the_same_with_no_atom_moved_eV": 15.57, "element_as": "Si (space group Fd-3m)", "change_of_net_moment_muB": 2.0}, "structure": {"cell": {"a": 12.47, "b": 4.693, "c": 13.992, "beta": 93.49}, "sites": [["Ba", "2a", 0.0819, 0, 0.1107], ["Ba", "2a", 0.083, 0.9547, 0.6112], ["Ba", "2a", 0.356, 0.4678, 0.5308], ["Ba", "2a", 0.3568, 0.4554, 0.0329], ["Si", "2a", 0.1498, 0.0221, 0.3886], ["Si", "2a", 0.1506, 0.9311, 0.8884], ["Si", "2a", 0.2236, 0.4323, 0.7752], ["Si", "2a", 0.224, 0.5289, 0.2758], ["Si", "2a", 0.4715, 0.5256, 0.812], ["Si", "2a", 0.475, 0.5268, 0.3123], ["O", "2a", 0.0293, 0.9531, 0.4153], ["O", "2a", 0.0309, 0.0097, 0.9152], ["O", "2a", 0.1409, 0.6031, 0.8424], ["O", "2a", 0.1469, 0.356, 0.3475], ["O", "2a", 0.184, 0.8576, 0.2898], ["O", "2a", 0.1898, 0.1003, 0.7923], ["O", "2a", 0.213, 0.4494, 0.1659], ["O", "2a", 0.2135, 0.499, 0.6644], ["O", "2a", 0.2352, 0.9539, 0.9787], ["O", "2a", 0.2347, 0.9815, 0.4778], ["O", "2a", 0.3428, 0.49, 0.8272], ["O", "2a", 0.3457, 0.4971, 0.3253], ["O", "2a", 0.4649, 0.9468, 0.5886], ["O", "2a", 0.4657, 0.9443, 0.0901], ["O", "2a", 0.4962, 0.8587, 0.7855], ["O", "2a", 0.4986, 0.3592, 0.7136]], "relaxed_in": "r²SCAN", "starting_structure": "a calculated one from the Materials Project"}, "ground_state": {"method": "r²SCAN", "program": "dft", "energy_above_hull_meV_per_atom": 0, "magnetic_order": "none"}, "notes_on_the_results": {"notes": ["Of the sites that DFT relaxed, the cheapest is Si2.", "Relaxing moves the nearest atoms: 4 O by between 0.93 Å inwards and 0.32 Å outwards. That counts only the distance from the site, and the whole move is up to 1.48 Å. The distances that shorten by 0.4 Å or more, to under 3.6 Å, are 1 Ba–O from 2.93 to 2.53 Å, 1 O–O from 2.66 to 1.26 Å, 1 Ba–O from 3.66 to 3.11 Å, 1 O–Si from 3.76 to 3.10 Å, 1 O–Si from 4.19 to 3.51 Å, 1 O–O from 4.81 to 3.46 Å and 1 more, which may include new bonds.", "The crystal's gap in r²SCAN is 5.20 eV, and the vacancy leaves 6.0 electrons in it, about 0.5 eV above the valence band (from 0.3 to 0.8 eV in this cell), and 2.0 empty states in it, about 2.1 eV above the valence band. Further filled levels lie up to about 0.2 eV above the valence band.", "Many real oxides, nitrides and halides trap a hole on one or two anions beside a cation's vacancy, and a functional without exact exchange tends to spread it. So such a vacancy's empty levels may lie much deeper in the gap, and nothing here shows that it is a shallow acceptor.", "A learned potential (PET-OMat) gave DFT its first guesses. It also pushed the atoms around this vacancy to look for other minima, and found eight low ones, of which DFT took the six lowest. None of those led DFT to a clearly lower form. 18 further starting structures for DFT, on three of the sites, had a new bond or two between the vacancy's anions. Those gave no clearly lower form. Each guess in which two O had paired was also relaxed with spin on them from its first step. That gave the lowest form. Such a search can miss a still lower form. Also relaxed: Si1 from a starting structure with spin from the first step on a guess's pair of O, 0.11 eV higher (its largest move is O's 1.26 Å, its shortest new contact is O–O at 1.25 Å and its highest filled level lies about 0.7 eV above the valence band); Si3 from a starting structure with spin from the first step on a guess's pair of O, 0.18 eV higher (its largest move is O's 1.73 Å, its shortest new contact is O–O at 1.24 Å and its highest filled level lies about 0.7 eV above the valence band); Si2 from a pushed guess, 0.35 eV higher (its largest move is O's 1.23 Å, its shortest new contact is O–O at 1.39 Å and its highest filled level lies about 1.4 eV above the valence band); Si1 from a pushed guess, 0.44 eV higher; Si1 from another pushed guess, 0.50 eV higher; Si3 from a pushed guess, 0.59 eV higher; Si2 from another pushed guess, 0.62 eV higher; Si2 from another pushed guess, 0.69 eV higher; Si2 from another pushed guess, 0.73 eV higher; Si1 from another pushed guess, 0.74 eV higher; Si1 from a starting structure with bonded anions, 0.80 eV higher; Si2 from another pushed guess, 0.84 eV higher; and 14 more. Part of that comparison is only on the relaxation's coarser k-points. Further sites were relaxed only with that potential, which can't rule out Si5 and Si6."]}, "run_times": {"this_property": ["The learned potential PET-OMat, relaxations of a supercell with a vacancy (103 atoms, 6 defect positions): 9.8 min on 16 vCPUs (Intel Xeon).", "r²SCAN relaxation in a fixed cell, 54 runs (4 k-points): from 39 s (104 atoms, 6 steps) to 7.5 min (103 atoms, spin-polarised, 14 steps) on 16 vCPUs, summing to 1.9 h.", "r²SCAN single point, 84 runs: from 16 s (52 atoms, 24 k-points) to 3.9 min (103 atoms, 12 k-points, spin-polarised) on 16 vCPUs, summing to 65 min.", "r²SCAN single point, 5 runs: from 27 s (52 atoms, 8 k-points) to 9.4 min (103 atoms, 4 k-points, spin-polarised) on 4 vCPUs, summing to 22 min.", "r²SCAN single point, 2 runs (103 atoms, 4 k-points, spin-polarised): 2.2 to 2.5 min each on 16 vCPUs (Intel Xeon).", "Together these used 52 vCPU-hours.", "Its runs, timed or not, include those on the perfect crystal, but not any shared ones behind its element's energy."]}}